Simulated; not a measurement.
{"formula": "ScSeAt", "space_group": "Pmmn", "property": "spin–orbit splittings at the band edges", "method": {"name": "r²SCAN with spin–orbit coupling", "program": "dft", "known_error": "In our tests on 11 semiconductors with no atom heavier than tellurium, r²SCAN's split-off energies were typically 5% under the measured ones (in Carrier and Wei, arXiv:cond-mat/0403409), while its gaps are usually too narrow, and its spin splittings have had only one test against measurement (Sakano et al., arXiv:1205.3005)."}, "notes": ["The bands, and so the gap, were made self-consistent with spin–orbit coupling, with no atom moved.", "The crystal has an inversion, which with time reversal keeps every level twofold, so no band's spins are split.", "Coordinates of k are in the reciprocal axes of the conventional cell.", "The remaining notes are on the crystal's structure and ground state.", "Nearly all the compounds of At from which the hull is built are copies of like elements' compounds, so a missing competing phase is likelier than usual.", "Spin–orbit coupling, left out unless a result names it, is strong in At. In our r²SCAN tests it raised four astatides' formation energies by 0.2 eV per At atom, lowered KAtF₄'s by as much, and narrowed the astatides' gaps by up to 0.9 eV.", "The gap in r²SCAN+rVV10 is typically 20 to 30% too narrow, by our tests.", "With spin–orbit coupling a gap in r²SCAN+rVV10 is usually too narrow, so it needn't be nearer the real one than the gap without."], "caution": "Some of these results are doubtful; see the notes after them.", "structure": {"origin_choice": 2, "cell": {"a": 4.016, "b": 5.34, "c": 9.018}, "sites": [["Sc", "2a", 0.25, 0.25, 0.1123], ["Se", "2b", 0.25, 0.75, 0.0881], ["At", "2b", 0.25, 0.75, 0.6441]], "relaxed_in": "r²SCAN+rVV10", "starting_structure": "a guess, made by putting other elements into another crystal's structure, with its cell estimated from like compounds, by learned potentials and a fit to DFT's volumes"}, "values": {"r²SCAN_gap_without_the_coupling_eV": 1.45, "r²SCAN_gap_with_the_coupling_eV": 0.93, "valence_top_at": "Γ", "conduction_bottom_at": "near k = (0.5, 0.04, 0)", "valence_spin_splitting_meV": 0, "valence_spin_splitting_coefficient_α_eV_Å": 0, "conduction_spin_splitting_meV": 0, "conduction_spin_splitting_coefficient_α_eV_Å": 0}, "ground_state": {"method": "r²SCAN+rVV10", "program": "dft", "energy_above_hull_meV_per_atom": 0, "magnetic_order": "none"}, "notes_on_the_results": {"notes": ["Without the coupling, the valence edge at Γ has three levels within 420 meV. With it, the second pair of levels there lies 334 meV lower than the first, and the third 1.18 eV lower. The closest fit to one threefold level has a split-off energy of 968 meV. That doesn't count as a value, since levels so far apart may be unrelated, and fit by chance.", "Without the coupling, the conduction edge isn't a threefold level that lies clear of the other bands, so it gets no split-off energy."]}, "run_times": {"this_property": ["r²SCAN single point, 2 runs (6 atoms): 5 s (48 k-points) and 26 s (210 k-points) on 4 vCPUs (Intel Xeon).", "r²SCAN single point with band energies, 2 runs (6 atoms, 48 k-points): 7 s (bands at 21 k-points) and 14 s (bands at 85 k-points) on 4 vCPUs (Intel Xeon).", "r²SCAN+SOC single point with band energies (6 atoms, 48 k-points, with a search for the band edges over many further k-points): 3.4 min on 16 vCPUs (Intel Xeon).", "Together these used 58 vCPU-minutes."]}}